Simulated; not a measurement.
{"formula": "La3Sc4Ga4", "space_group": "Immm", "property": "electric field gradients and quadrupole couplings", "method": {"name": "r²SCAN", "program": "dft", "known_error": "In our tests on 74 crystals, none a known magnet or with a U, 83 quadrupole couplings lay typically 10% from the measured ones, but small ones can be far off, and in four salts with nearly degenerate d orbitals Fe's Mössbauer splittings were mostly 1.6 to 3 times too large."}, "notes": ["The gradients are for atoms at rest. Vzz is the tensor's principal value of largest size. A coupling is the size of eQVzz/h, for the isotope's tabulated quadrupole moment Q (Stone, IAEA, INDC(NDS)-0833, 2021). A site's number counts its element's sites in the structure's order.", "The gradients are those of the magnetic state, whose order, uneven filling of the orbitals or slight distortion can give a site a gradient or an asymmetry that the structure's symmetry forbids. Where it makes a site's atoms differ, the largest is given. An NQR line leaves out the hyperfine field of that order, which would split it.", "The remaining notes are on the crystal's structure and ground state.", "r²SCAN can give a metal moments that are too large, or that the real one lacks, and can choose the wrong order."], "caution": "Some of these results are doubtful; see the notes after them.", "values": {"sites": {"La1": {"Vzz_1e21_V_per_m2": 2.5, "asymmetry": 0.93, "isotope": "139La", "quadrupole_coupling_size_MHz": 12.5, "highest_NQR_line_MHz": 2.43}, "La2": {"Vzz_1e21_V_per_m2": -8.46, "asymmetry": 0.84, "isotope": "139La", "quadrupole_coupling_size_MHz": 42.1, "highest_NQR_line_MHz": 8.34}, "Sc": {"Vzz_1e21_V_per_m2": -1.96, "asymmetry": 0.01, "isotope": "45Sc", "quadrupole_coupling_size_MHz": 10.4, "highest_NQR_line_MHz": 2.23}, "Ga1": {"Vzz_1e21_V_per_m2": 7.93, "asymmetry": 0.6, "Vzz_axis": "along b (towards a neighbouring Ga)", "isotope": "69Ga", "quadrupole_coupling_size_MHz": 32.8, "highest_NQR_line_MHz": 17.3}, "Ga2": {"Vzz_1e21_V_per_m2": -3.07, "asymmetry": 0.12, "Vzz_axis": "along a", "isotope": "69Ga", "quadrupole_coupling_size_MHz": 12.7, "highest_NQR_line_MHz": 6.36}}}, "structure": {"cell": {"a": 4.654, "b": 7.595, "c": 15.706}, "sites": [["La", "2a", 0, 0, 0], ["La", "4j", 0.5, 0, 0.387], ["Sc", "8l", 0, 0.2964, 0.3265], ["Ga", "4h", 0, 0.184, 0.5], ["Ga", "4i", 0, 0, 0.2129]], "relaxed_in": "r²SCAN", "starting_structure": "a calculated one from the Alexandria database"}, "ground_state": {"method": "r²SCAN", "program": "dft", "energy_above_hull_meV_per_atom": 48, "magnetic_order": "ferromagnetic", "kind_of_order_is_decided_in_this_method": false}, "notes_on_the_results": {"notes": ["By Löwdin's projections, Ga1's p orbital along the axis of Vzz holds 0.73 electrons, and the two across it 0.92 each on average; Ga2's p orbital along the axis of Vzz holds 1.01 electrons, and the two across it 0.98 each on average. These counts move charge from anions to cations, so they compare only between sites with like neighbours, and to about 0.03 electron. In our tests an imbalance of under 0.2 electron followed the gradient poorly.", "At La1, La2 and Sc, a coarser mesh of k-points may change the gradient by up to a quarter, or by 0.04 × 10²¹ V/m² where it is small.", "Where the asymmetry is near 1, Vzz's sign and axis say little.", "The remaining notes are on the crystal's structure and ground state.", "The magnetic order is undecided, since the lowest states are too close to rank with confidence."]}, "run_times": {"this_property": ["r²SCAN single point with electric field gradients, 2 runs (11 atoms, spin-polarised): 52 s (384 k-points) and 89 s (784 k-points) on 16 vCPUs (AMD EPYC).", "r²SCAN single point (11 atoms, 400 k-points, spin-polarised): 59 s on 16 vCPUs (AMD EPYC).", "Together these used 53 vCPU-minutes."]}}